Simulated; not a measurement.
{"formula": "Ca2Zn2GeSi", "space_group": "P-6m2", "property": "band gap", "method": {"name": "HSE06, without phonons or spin–orbit coupling", "program": "dft", "known_error": "In our tests HSE06 closed several narrow gaps, of up to 0.3 eV, and an optical one of 0.75 eV. A zero can also be false where the real crystal has a lower symmetry."}, "structure": {"cell": {"a": 4.226, "c": 8.272}, "sites": [["Ca", "2g", 0, 0, 0.249], ["Zn", "1c", "1/3", "2/3", 0], ["Zn", "1f", "2/3", "1/3", 0.5], ["Ge", "1d", "1/3", "2/3", 0.5], ["Si", "1e", "2/3", "1/3", 0]], "relaxed_in": "r²SCAN", "starting_structure": "a calculated one from the Open Quantum Materials Database"}, "values": {"band_gap_eV": 0.0}, "ground_state": {"method": "r²SCAN", "program": "dft", "energy_above_hull_meV_per_atom": 1, "band_gap_eV": 0.0, "magnetic_order": "none"}, "notes_on_the_results": {"notes": ["The valence and conduction bands overlap, by at least 0.22 eV."]}, "run_times": {"this_property": ["HSE06 single point with band energies (6 atoms, 196 k-points, bands at 5 k-points): 38 s on 16 vCPUs (AMD EPYC)."]}}